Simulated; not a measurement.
{"formula": "LaCo5Si3", "space_group": "Cmcm", "property": "electric field gradients and quadrupole couplings", "method": {"name": "r²SCAN", "program": "dft", "known_error": "In our tests on 74 crystals, none a known magnet or with a U, 83 quadrupole couplings lay typically 10% from the measured ones, but small ones can be far off, and in four salts with nearly degenerate d orbitals Fe's Mössbauer splittings were mostly 1.6 to 3 times too large."}, "notes": ["The gradients are for atoms at rest. Vzz is the tensor's principal value of largest size. A coupling is the size of eQVzz/h, for the isotope's tabulated quadrupole moment Q (Stone, IAEA, INDC(NDS)-0833, 2021). A site's number counts its element's sites in the structure's order.", "The gradients are those of the magnetic state, whose order, uneven filling of the orbitals or slight distortion can give a site a gradient or an asymmetry that the structure's symmetry forbids. Where it makes a site's atoms differ, the largest is given. An NQR line leaves out the hyperfine field of that order, which would split it.", "The remaining notes are on the crystal's structure and ground state.", "r²SCAN puts the magnetic metals Cr, Fe and Co too low in energy beside many of their compounds, so one that has been made can seem unstable, most of all where that element is among its competing phases.", "r²SCAN can give a metal moments that are too large, or that the real one lacks, and can choose the wrong order."], "caution": "Some of these results are doubtful; see the notes after them.", "values": {"sites": {"La": {"Vzz_1e21_V_per_m2": 2.2, "asymmetry": 0.87, "isotope": "139La", "quadrupole_coupling_size_MHz": 11.0, "highest_NQR_line_MHz": 2.16}, "Co1": {"Vzz_1e21_V_per_m2": -5.55, "asymmetry": 0.28, "Vzz_axis": "at 87° to its shortest bond (to Co)", "isotope": "59Co", "quadrupole_coupling_size_MHz": 56.4, "highest_NQR_line_MHz": 12.0}, "Co2": {"Vzz_1e21_V_per_m2": -1.7, "asymmetry": 0.43, "Vzz_axis": "at 47° to its shortest bond (to Si)", "isotope": "59Co", "quadrupole_coupling_size_MHz": 17.3, "highest_NQR_line_MHz": 3.64}, "Co3": {"Vzz_1e21_V_per_m2": 2.08, "asymmetry": 0.66, "Vzz_axis": "at 71° to its shortest bond (to Si)", "isotope": "59Co", "quadrupole_coupling_size_MHz": 21.2, "highest_NQR_line_MHz": 4.33}, "Si1": {"Vzz_1e21_V_per_m2": 2.49, "asymmetry": 0.9}, "Si2": {"Vzz_1e21_V_per_m2": -1.19, "asymmetry": 0.76}}}, "structure": {"cell": {"a": 3.83, "b": 11.834, "c": 11.156}, "sites": [["La", "4c", 0, 0.1802, 0.25], ["Co", "4a", 0, 0, 0], ["Co", "8f", 0, 0.1882, 0.5603], ["Co", "8f", 0, 0.4562, 0.1469], ["Si", "4c", 0, 0.8974, 0.25], ["Si", "8f", 0, 0.375, 0.5367]], "relaxed_in": "r²SCAN", "starting_structure": "a calculated one from the Alexandria database"}, "ground_state": {"method": "r²SCAN", "program": "dft", "energy_above_hull_meV_per_atom": 20, "magnetic_order": "antiferromagnetic"}, "notes_on_the_results": {"notes": ["By Löwdin's projections, Co1's d orbitals hold 7.78 electrons, and dxy + dx²−y² − (dxz + dyz)/2 − dz² is −0.23, with z along the axis of Vzz; Co2's d orbitals hold 7.96 electrons, and dxy + dx²−y² − (dxz + dyz)/2 − dz² is −0.01, with z along the axis of Vzz; Co3's d orbitals hold 7.87 electrons, and dxy + dx²−y² − (dxz + dyz)/2 − dz² is −0.04, with z along the axis of Vzz. These counts move charge from anions to cations, so they compare only between sites with like neighbours, and to about 0.03 electron. A positive imbalance makes Vzz more positive, but uneven p orbitals, which aren't counted, often outweigh it.", "At La, Si1 and Si2, a coarser mesh of k-points may change the gradient by up to a quarter, or by 0.04 × 10²¹ V/m² where it is small.", "Where the asymmetry is near 1, Vzz's sign and axis say little.", "The remaining notes are on the crystal's structure and ground state.", "In its magnetic order, a distortion strains the crystal by up to 0.9% and shifts atoms by up to 0.01 Å, which is averaged out in the structure that is given."]}, "run_times": {"this_property": ["r²SCAN single point with electric field gradients, 2 runs (36 atoms, spin-polarised): 1.8 min (108 k-points) and 3.7 min (224 k-points) on 16 vCPUs (AMD EPYC).", "r²SCAN single point (36 atoms, 240 k-points, spin-polarised): 5.2 min on 16 vCPUs (AMD EPYC).", "Together these used 2.8 vCPU-hours."]}}